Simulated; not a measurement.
{"formula": "Mg2Ir2P", "space_group": "P4/mbm", "property": "Bader charges", "method": {"name": "r²SCAN, with Bader's analysis of the density", "program": "our DFT code", "known_error": "In our tests on over 100 crystals, our DFT code's and VASP's mean charges of an element differed by 0.01 e in the median, and by about 0.3 e at most, in perchlorates, where our DFT code's match a calculation with all the electrons."}, "notes": ["A Bader charge is not an oxidation state: in a salt it's usually smaller, and in an alloy it also counts how the atoms share the space.", "Our own script averages the atoms' charges, and gives any maximum of the density on a bond between two like atoms of a non-metal or metalloid to those atoms.", "Electrons between the atoms, as in an electride, count as an atom's unless the density has a maximum there.", "The values leave out spin–orbit coupling."], "values": {"mean_charges_e": {"Mg": 1.61, "Ir": -1.48, "P": -0.25}, "mean_basin_volumes_Å3": {"Mg": 5.8, "Ir": 25.6, "P": 17.2}}, "structure": {"cell": {"a": 6.062, "c": 4.356}, "sites": [["Mg", "4g", 0.1623, 0.6623, 0], ["Ir", "4h", 0.3446, 0.8446, 0.5], ["P", "2b", 0, 0, 0.5]], "relaxed_in": "r²SCAN", "starting_structure": "a calculated one from the Alexandria database"}, "ground_state": {"method": "r²SCAN", "program": "our DFT code", "energy_above_hull_meV_per_atom": 116, "magnetic_order": "none"}, "run_times": {"this_property": ["Our DFT code, r²SCAN single point with Bader charges (10 atoms, 512 k-points): 41 s on 4 vCPUs (Intel Xeon)."]}}